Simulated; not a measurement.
{"formula": "LaAsS3", "space_group": "P2_1/m", "property": "spin–orbit splittings at the band edges", "method": {"name": "r²SCAN with spin–orbit coupling", "program": "dft", "known_error": "In our tests on 11 semiconductors with no atom heavier than tellurium, r²SCAN's split-off energies were typically 5% under the measured ones (in Carrier and Wei, arXiv:cond-mat/0403409), while its gaps are usually too narrow, and its spin splittings have had only one test against measurement (Sakano et al., arXiv:1205.3005)."}, "notes": ["The bands, and so the gap, were made self-consistent with spin–orbit coupling, with no atom moved.", "The crystal has an inversion, which with time reversal keeps every level twofold, so no band's spins are split.", "Coordinates of k are in the reciprocal axes of the conventional cell.", "The remaining notes are on the crystal's structure and ground state.", "The gap in r²SCAN is typically 20 to 30% too narrow, by our tests."], "caution": "The crystal's structure or ground state is in some doubt; see the notes after the results.", "values": {"r²SCAN_gap_without_the_coupling_eV": 1.82, "r²SCAN_gap_with_the_coupling_eV": 1.82, "valence_top_at": "zone-boundary point k = (0.5, 0, 0)", "conduction_bottom_at": "zone-boundary point k = (0.5, 0, 0)", "valence_spin_splitting_meV": 0, "valence_spin_splitting_coefficient_α_eV_Å": 0, "conduction_spin_splitting_meV": 0, "conduction_spin_splitting_coefficient_α_eV_Å": 0}, "structure": {"cell": {"a": 5.384, "b": 6.45, "c": 6.871, "beta": 105.19}, "sites": [["La", "2e", 0.188, 0.25, 0.2894], ["As", "2e", 0.4241, 0.25, 0.8725], ["S", "2e", 0.8405, 0.25, 0.8747], ["S", "4f", 0.2978, 0.5157, 0.662]], "relaxed_in": "r²SCAN", "starting_structure": "a guess, made by putting other elements into another crystal's structure, and relaxing or resizing it with learned potentials"}, "ground_state": {"method": "r²SCAN", "program": "dft", "energy_above_hull_meV_per_atom": 7, "magnetic_order": "none"}, "notes_on_the_results": {"notes": ["Without the coupling, neither edge is a threefold level that lies clear of the other bands, so no split-off energy is given.", "The remaining notes are on the crystal's structure and ground state.", "Learned potentials relaxed some other structures of this formula and put them higher, and DFT didn't calculate them, so one may still be lower."]}, "run_times": {"this_property": ["r²SCAN+SOC single point with band energies (10 atoms, 40 k-points, with a search for the band edges over many further k-points): 12 s on 16 vCPUs (AMD EPYC)."]}}